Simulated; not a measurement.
{"formula": "FrPdTe", "space_group": "C2/m", "property": "band gap", "method": {"name": "HSE06, without phonons or spin–orbit coupling, but for the values that name the coupling", "program": "dft", "known_error": "In our tests HSE06 closed several narrow gaps, of up to 0.3 eV, and an optical one of 0.75 eV. A zero can also be false where the real crystal has a lower symmetry."}, "notes": ["The calculation keeps the crystal's symmetry, so it could miss a gap that needs orbitals or charges to order, or atoms to pair.", "The remaining notes are on the crystal's structure and ground state.", "Nearly all the compounds of Fr from which the hull is built are copies of like elements' compounds, so a missing competing phase is likelier than usual."], "values": {"band_gap_eV": 0.0, "band_gap_with_spin_orbit_eV": 0.0}, "structure": {"cell": {"a": 14.379, "b": 4.643, "c": 6.875, "beta": 107.3}, "sites": [["Fr", "4i", 0.1053, 0, 0.2969], ["Pd", "4i", 0.2086, 0, 0.8983], ["Te", "4i", 0.3717, 0, 0.2128]], "relaxed_in": "r²SCAN+rVV10", "starting_structure": "a guess, made by putting other elements into another crystal's structure, with its cell estimated from like compounds, by learned potentials and a fit to DFT's volumes"}, "ground_state": {"method": "r²SCAN+rVV10", "program": "dft", "energy_above_hull_meV_per_atom": 11, "band_gap_eV": 0.0, "band_gap_with_spin_orbit_eV": 0.0, "magnetic_order": "none"}, "notes_on_the_results": {"notes": ["When HSE06 is made self-consistent with spin–orbit coupling, there is still no gap.", "The remaining notes are on the crystal's structure and ground state.", "The crystal's relaxation began in space group P-1 with 6 atoms in the primitive cell, and ended within 0.03 Å of the higher symmetry of space group C2/m."]}, "run_times": {"this_property": ["HSE06 single point with band energies (6 atoms, 84 k-points, bands at 14 k-points): 40 s on 16 vCPUs (Intel Xeon).", "HSE06 single point (6 atoms, 84 k-points): 14 s on 16 vCPUs (AMD EPYC).", "r²SCAN+SOC single point with band energies (6 atoms, 128 k-points, with a search for the band edges over many further k-points): 4.1 min on 16 vCPUs (AMD EPYC).", "HSE06+SOC single point with band energies (6 atoms, 84 k-points, bands at 4 k-points): 4.6 h on 32 vCPUs (Intel Xeon).", "r²SCAN single point (6 atoms, 45 k-points): 15 s on 4 vCPUs (Intel Xeon).", "r²SCAN single point (6 atoms, 432 k-points): 39 s on 16 vCPUs (Intel Xeon).", "r²SCAN single point with band energies (6 atoms, 210 k-points, bands at 514 k-points): 49 s on 16 vCPUs (Intel Xeon).", "Together these used 149 vCPU-hours."]}}